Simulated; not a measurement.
{"formula": "MoO2", "space_group": "P4_2/mnm", "property": "plasma frequency and Fermi velocity", "method": {"name": "r²SCAN+U (U = 2.7 eV on Mo)", "program": "The DFT code and BoltzTraP2 26.3.1", "known_error": "In our tests on 28 metals, its plasma frequencies missed the measured ones by 13% in the median and were mostly too high, most of all in the magnets Fe and FeSn, at 1.7 and 2.6 times the measured."}, "notes": ["BoltzTraP2 interpolated the bands from 272 irreducible k-points. The sums over the Fermi surface are at 300 K, without spin–orbit coupling. The plasma frequency is Drude's, unscreened. All electrons are taken to have one mean free path λ, which isn't calculated. Correlations that make electrons heavier are left out.", "These figures depend on the U, and this method can leave a real Mott insulator metallic.", "These are the figures of the magnetic order that is given, and can change much with that order.", "The remaining notes are on the crystal's structure and ground state.", "r²SCAN+U can choose the wrong magnetic order, or give one to a crystal that really has none."], "caution": "The crystal's structure or ground state is in some doubt; see the notes after the results.", "structure": {"cell": {"a": 4.654, "c": 3.202}, "sites": [["Mo", "2a", 0, 0, 0], ["O", "4f", 0.3034, 0.3034, 0]], "relaxed_in": "r²SCAN+U (U = 2.7 eV on Mo)", "starting_structure": "a calculated one from the Materials Project"}, "values": {"plasma_frequency_eV": 2.18, "rms_fermi_velocity_1e5_m_per_s": 4.7, "resistivity_times_mean_free_path_1e-16_ohm_m2": 50.6, "lowest_plasma_frequency_eV": 1.73, "highest_plasma_frequency_eV": 2.37, "resistivity_times_mean_free_path_along_best_axis_1e-16_ohm_m2": 44.4, "resistivity_times_mean_free_path_along_worst_axis_1e-16_ohm_m2": 70.4, "spin_polarisation_of_current_percent": 100}, "ground_state": {"method": "r²SCAN+U", "program": "dft", "energy_above_hull_meV_per_atom": 0, "magnetic_order": "ferromagnetic"}, "notes_on_the_results": {"notes": ["The plasma frequency is 2.37 eV in the ab plane and 1.73 along c, with a root mean square of 2.18.", "The resistivity times λ is 44.4 × 10⁻¹⁶ Ω m² in the ab plane and 70.4 along c, with a harmonic mean of 50.6.", "The mean plasma frequency is 2.18 eV for the majority spin and 0.00 eV for the minority spin, which add in squares. In these sums the two spins have 0.09 and 0.00 states per eV and atom. With one relaxation time, the current's spin polarisation is 100%, in favour of the majority spin.", "The remaining notes are on the crystal's structure and ground state.", "One compound that might be among its lowest competing phases, Mo₄O₁₁ (from the Materials Project, space group Pna2_1, with 60 atoms in its primitive cell), went uncalculated, so the energy above the hull may be too low.", "Learned potentials relaxed some other structures of this formula and put them higher, and DFT didn't calculate them, so one may still be lower.", "The crystal comes out as a metal with its U, which suits insulators: a U favours moments, and an order of charges or orbitals that would open a gap can be missed.", "A U works against bonds between atoms of Mo or W, and favours moments in their place: in our tests with r²SCAN, it removed the pairs of MoO₂'s measured structure, and took the real La₂Mo₂O₇ from 9 to 67 meV per atom above the hull. Here such atoms have moments and lie near enough to bond, so those moments, the structure and any gap may be false, and the crystal may seem more stable than it is."]}, "run_times": {"this_property": ["r²SCAN+U single point with band energies (6 atoms, 1,296 k-points, bands at 110 k-points, spin-polarised): 20 s on 4 vCPUs (AMD EPYC).", "r²SCAN+U single point with band energies, 2 runs (6 atoms, 1,296 k-points, spin-polarised): 10 s (bands at 272 k-points) and 12 s (bands at 320 k-points) on 16 vCPUs.", "BoltzTraP2, band interpolation and Boltzmann transport, 2 runs (6 atoms, 4 bands): 6 s (110 irreducible k-points) and 7 s (272 irreducible k-points) on 4 vCPUs (AMD EPYC).", "Together these used 8.1 vCPU-minutes."]}}